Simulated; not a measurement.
{"formula": "RbGaCr2O8", "space_group": "C2/m", "property": "point defect", "of": {"defect": "Cr vacancy"}, "method": {"name": "HSE06 supercell at one k-point, with the atoms held where r²SCAN left them after a search in PBEsol, and corrected for its size", "program": "VASP 6.6.1, with our DFT code for the band gap and the permittivities, and pydefect 0.10.1 for the correction"}, "notes": ["Charges from +2 to −6 were calculated, in a supercell of 48 atoms whose images lie 9.7 Å apart. There, at one mean-value k-point, away from Γ, VASP relaxed 72 defect structures with PBEsol, and then, with r²SCAN, the best at each charge that the defect held. A relaxation stops, often at its first step in the second functional, once it is predicted to gain under 4 meV more in the first or 8 meV in the second, and that gain is counted. One that runs out of steps may have up to 50 meV left. The size correction (after Kumagai and Oba) uses a static permittivity of 5.4 to 9.1 by axis.", "Only the nearest neighbours are listed, so longer bonds may be left out.", "The remaining notes are on the crystal's structure and ground state.", "In a chromate or an alkali metal's vanadate, the gap in r²SCAN can be too wide, as four were by 15 to 23% in our tests."], "caution": "Some of these results are doubtful; see the notes after them.", "values": {"host_band_gap_eV": 3.76, "stable_charges": [2, 1, 0, -1], "transition_levels": [{"charges": "+2/+1", "above_valence_band_eV": 0.84, "below_conduction_band_eV": 2.92}, {"charges": "+1/0", "above_valence_band_eV": 2.82, "below_conduction_band_eV": 0.94}, {"charges": "0/-1", "above_valence_band_eV": 3.53, "below_conduction_band_eV": 0.23}]}, "structure": {"cell": {"a": 8.59, "b": 5.442, "c": 8.035, "beta": 95.94}, "sites": [["Rb", "2a", 0, 0, 0], ["Ga", "2c", 0, 0, 0.5], ["Cr", "4i", 0.3771, 0, 0.695], ["O", "4i", 0.2278, 0, 0.5518], ["O", "4i", 0.3231, 0, 0.8794], ["O", "8j", 0.0159, 0.2491, 0.327]], "relaxed_in": "r²SCAN", "starting_structure": "a calculated one from the Materials Cloud three-dimensional crystals database, as copied in the data set Massive Atomic Diversity"}, "ground_state": {"method": "r²SCAN", "program": "our DFT code", "energy_above_hull_meV_per_atom": 0, "magnetic_order": "none"}, "notes_on_the_results": {"notes": ["VASP then ran HSE06 on five of the defect's structures and on the perfect cell, with the atoms held. Those are the states that were stable in r²SCAN or might become so, and the hybrid hasn't tested any other charge. The valence-band top is the perfect cell's highest level, moved by r²SCAN's step from its k-point to the true top, and the gap of 3.8 eV is HSE06's by our DFT code.", "As the Fermi level rises through the gap, the defect's charge goes from +2 to +1, then 0, then −1. (+2/+1) lies 0.84 eV above the valence-band top and 2.92 eV below the conduction-band bottom. (+1/0) lies 2.82 eV above the valence-band top and 0.94 eV below the conduction-band bottom. (0/−1) lies 3.53 eV above the valence-band top and 0.23 eV below the conduction-band bottom.", "Counting from the valence-band top, the study from r²SCAN's energies, in the same gap, has (+2/+1) at 1.05 eV; (+1/0) at 2.85 eV; (0/−1) at 3.34 eV.", "At a charge of −1, with one unpaired electron and 83% of the atoms' spin on one O, one O atom nearby moves 1.9 Å, into the empty site, and then has 2 O at 1.39 to 1.42 Å. At a charge of 0, one O atom nearby moves 1.9 Å, into the empty site, and then has 2 O at 1.38 to 1.60 Å, while one other O atom moves 1.1 Å, and 4 atoms have between them formed 2 O–O bonds of 1.39 Å. At a charge of +1, with one unpaired electron and 80% of the atoms' spin on two O, one O atom nearby moves 1.8 Å, into the empty site, and then has 1 O at 1.30 Å, while one other O atom moves 1.7 Å, and 4 atoms have between them formed 2 O–O bonds of 1.30 Å. At a charge of +2, one O atom nearby moves 1.7 Å, into the empty site, and then has 1 O at 1.23 Å, while one other O atom moves 1.6 Å, and 4 atoms have between them formed 2 O–O bonds of 1.23 Å.", "At a charge of +2, HSE06 leaves a force of 1.4 eV/Å, net of any in the perfect cell, on an atom, so that state might gain up to some tenths of an eV by relaxing.", "At a charge of −4 at least one starting structure didn't settle, or rearranged the whole cell, and is left out. At a charge of −4 or above, the vacancy's holes can bond the anions around it in many ways. So further starting structures brought those anions together, or moved one towards the empty site. The most promising new structures, if any, were also relaxed in r²SCAN, and count where it finds them clearly lower. A still lower one isn't ruled out.", "In the study in r²SCAN, the last electron at a charge of −1 is bound hardly more deeply, if at all, than one that traps itself in the perfect crystal, which gains 0.55 eV with its self-interaction avoided. So it may belong or pass to the host, and that charge may not be stable. In such a compound of Cr, HSE06's gap may be too wide as well as too narrow, and the levels' depths err with it."], "on_the_method": {"known_error": "This sort of defect wasn't checked systematically, but donors' levels deeper than 0.1 eV were 0.3 eV from measured ones on average, and anion vacancies' 0.5 eV."}}, "run_times": {"this_property": ["Our DFT code, r²SCAN single point (12 atoms, 48 k-points): 9 s on 4 vCPUs (Intel Xeon).", "Our DFT code, HSE06 single point with band energies (12 atoms, 63 k-points, bands at 5 k-points): 86 s on 16 vCPUs (AMD EPYC).", "Our DFT code, r²SCAN single point with band energies (12 atoms, 108 k-points, bands at 4 k-points): 12 s on 4 vCPUs (Intel Xeon).", "Our DFT code, r²SCAN DFPT Γ-point phonons, permittivity and Born charges with their ground state (12 atoms, 96 k-points, further k-points of its own for the field's response): 29 s on 16 vCPUs (AMD EPYC).", "pydefect, finite-size charge corrections, 77 runs: 2 to 3 s each on 4 vCPUs, summing to 3.2 min.", "Its runs, timed or not, include those on the perfect crystal, and the semilocal search for the defect's structures."]}}